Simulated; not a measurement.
{"formula": "MnP2O6", "space_group": "C2/c", "property": "surface energy and band edges", "of": {"face": "(1 1 -1)", "terminations": ["O (out of P2O2), with P (out of PO) at 1.46 Å, O (out of MnO) at 1.81 Å, O at 1.96 Å, O at 2.31 Å and 2 O at 2.89 Å beneath it as cut", "O, with Mn (out of MnO) at 0.57 Å, O (out of PO) at 0.86 Å, PO2 at 1.19 Å, O at 2.04 Å, O at 2.18 Å, P2O (out of P2O2) at 2.43 Å and O at 2.67 Å beneath it as cut"]}, "method": {"name": "r²SCAN+U (U = 1.7 eV on Mn) on a slab", "program": "dft", "known_error": "Magnets with a gap are untested, and on ten faces of other crystals ionisation energies were on average 0.8 eV too low in r²SCAN and 0.4 eV off in HSE06, and up to 1.7 and 1.1 too low. No slab in those tests had a U."}, "notes": ["The slab was started in the crystal's magnetic order, and no other was tried at the face.", "The band edges are the crystal's own, and leave out the face's states in the gap, which either side may hold.", "The moments are sizes, for each element's outermost atoms, however deep those lie. Each is within a sphere whose radius is about 0.4 of its atom's shortest bond, so a change in that bond at the face changes the value by that alone.", "The cut isn't flat, but goes round some atoms.", "The cut breaks 11.0 Mn–O (2.08 to 2.28 Å) bonds per nm², for the two new faces together.", "The slab's two sides differ, so its energy and stress are their means, and any pair of numbers is in the order of the terminations.", "With a U, the d or f electrons at a face may have several states, and no other was sought.", "The slab is bare and stoichiometric. A learned potential (PET-OMat) chose its cut and starting positions, from which r²SCAN+U relaxed it, with its middle held. A reconstruction may have been missed.", "The remaining notes are on the crystal's structure and ground state.", "In our tests on oxides of divalent Mn or Ni, the gap in r²SCAN with a U was mostly too narrow, by up to 1.8 eV.", "r²SCAN+U can choose the wrong magnetic order, or give one to a crystal that really has none."], "caution": "The crystal's structure or ground state is in some doubt; see the notes after the results.", "values": {"mean_surface_energy_J_per_m2": 0.62, "ionisation_energy_eV": [8.16, 7.64], "electron_affinity_eV": [3.72, 3.19], "filled_surface_states_above_valence_top_eV": 0.22, "empty_surface_states_below_conduction_bottom_eV": 0.36, "mean_tensile_surface_stress_averaged_over_directions_N_per_m": 0.7, "outer_atoms_move_out_from_slab_middle_A": [{"O": 0.21}, {"O": -0.1}], "moment_within_spheres_of_topmost_atoms_μB": [{"Mn": 4.06}, {"Mn": 3.96}], "their_moment_within_spheres_in_the_crystal_μB": [{"Mn": 4.24}, {"Mn": 4.22}]}, "structure": {"cell": {"a": 12.113, "b": 8.47, "c": 10.245, "beta": 119.44}, "sites": [["Mn", "4c", 0.25, 0.25, 0], ["Mn", "4e", 0, 0.5442, 0.25], ["P", "8f", 0.0091, 0.2335, 0.4782], ["P", "8f", 0.1938, 0.0069, 0.6943], ["O", "8f", 0.0343, 0.372, 0.4104], ["O", "8f", 0.0455, 0.257, 0.9189], ["O", "8f", 0.0792, 0.1128, 0.1525], ["O", "8f", 0.1378, 0.1354, 0.563], ["O", "8f", 0.2045, 0.423, 0.8229], ["O", "8f", 0.2282, 0.0775, 0.8406]], "relaxed_in": "r²SCAN+U (U = 1.7 eV on Mn)", "starting_structure": "a measured one from the Crystallography Open Database", "slab": {"atoms": 108, "thickness_A": 19.0, "surface_cell": {"a": 7.39, "b": 9.93, "gamma": 99.2}}}, "ground_state": {"method": "r²SCAN+U", "program": "dft", "energy_above_hull_meV_per_atom": 0, "magnetic_order": "ferrimagnetic", "kind_of_order_is_decided_in_this_method": false}, "notes_on_the_results": {"notes": ["A calculation of the band edges in HSE06 failed.", "The remaining notes are on the crystal's structure and ground state.", "The magnetic order is undecided, since the lowest states are too close to rank with confidence.", "The gap depends on the order: in r²SCAN+U and on the same k-points, another state, with opposed spins and no net moment, has a gap that is 0.14 eV wider."]}, "run_times": {"this_property": ["The learned potential PET-OMat, first guess at the structure, which DFT may not use (36 atoms): 14 s on 4 vCPUs (AMD EPYC).", "The learned potential PET-OMat, screening and relaxations of candidate slabs, 5 runs: from 2.2 min (at most 96 atoms, 1 face) to 30 min (at most 200 atoms, 10 faces) on 16 vCPUs (AMD EPYC), summing to 49 min.", "r²SCAN+U single point, 3 runs (9 k-points, spin-polarised, cell with vacuum): from 5 s (72 atoms) to 7 s (108 atoms) on one H100 GPU, summing to 18 s.", "r²SCAN+U single point, 4 runs (spin-polarised): from 16 s (36 atoms, 36 k-points) to 1.8 min (108 atoms, 9 k-points, cell with vacuum) on 16 vCPUs (AMD EPYC), summing to 3.7 min.", "r²SCAN+U single point (36 atoms, 3×3×3 k-mesh, spin-polarised): 64 s on 4 vCPUs (Intel Xeon Platinum 8259CL).", "r²SCAN+U relaxation in a fixed cell, 3 runs (spin-polarised, cell with vacuum): from 2.2 min (108 atoms, 6 k-points, 7 steps) to 3.1 min (72 atoms, 9 k-points, 15 steps) on 16 vCPUs, summing to 7.7 min.", "r²SCAN+U single point with band energies, 3 runs (108 atoms, spin-polarised, cell with vacuum): from 4.3 min (9 k-points, bands at 20 k-points) to 5.0 min (9 k-points, bands at 17 k-points) on 16 vCPUs (AMD EPYC), summing to 14 min.", "HSE06 single point (36 atoms, 16 k-points, spin-polarised): 38 s on 16 vCPUs (AMD EPYC).", "r²SCAN+U single point with band energies (36 atoms, 16 k-points, bands at 1 k-point, spin-polarised): 42 s on 4 vCPUs (AMD EPYC).", "r²SCAN+U single point with band energies (36 atoms, 18 k-points, bands at 1 k-point, spin-polarised): 15 s on 16 vCPUs (AMD EPYC).", "HSE06 single point, unfinished (72 atoms, 4 k-points, spin-polarised, cell with vacuum): 15 h on 16 vCPUs (AMD EPYC).", "r²SCAN+U relaxation in a fixed cell, 3 runs (spin-polarised, cell with vacuum): from 67 s (72 atoms, 4 k-points, 7 steps) to 4.4 min (108 atoms, 9 k-points, 9 steps) on 16 vCPUs (AMD EPYC), summing to 7.5 min.", "r²SCAN+U single point, 11 runs (spin-polarised): from 15 s (36 atoms, 30 k-points) to 11 min (108 atoms, 48 k-points, cell with vacuum) on 16 vCPUs (AMD EPYC), summing to 24 min.", "HSE06 single point, 2 runs (72 atoms, 4 k-points, spin-polarised, cell with vacuum): 2.6 to 4.4 min each on 16 vCPUs (AMD EPYC).", "Together these used 271 vCPU-hours and 18 s of an H100.", "These runs were for 4 cuts of its faces together."]}}